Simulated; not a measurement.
{"formula": "BaNi2Sc8O15", "space_group": "Cmc2_1", "property": "refractive index and optical absorption", "method": {"name": "r²SCAN+U by independent particles, moved to HSE06's gap, without excitons, local fields, phonons or spin–orbit coupling", "program": "dft", "known_error": "We have no test on magnets, and in our tests on 54 other crystals with direct gaps over 1.2 eV, it missed the refractive index measured below the gap by 3% on average."}, "notes": ["In a magnet one shift for all transitions is crude, and those within an ion's own shell, which colour many such crystals, are missing.", "The onsets share the error of HSE06's gap. In our tests on 44 magnetic insulators of 3d metals, HSE06 missed the measured gap, mostly an edge of absorption, by 0.7 eV on average, and was usually too wide.", "Coordinates of k are in the reciprocal axes of the conventional cell.", "The remaining notes are on the crystal's structure and ground state.", "In our tests on oxides of divalent Mn or Ni, the gap in r²SCAN with a U was mostly too narrow, by up to 1.8 eV.", "r²SCAN+U can choose the wrong magnetic order, or give one to a crystal that really has none."], "caution": "The crystal's structure or ground state is in some doubt; see the notes after the results.", "values": {"refractive_index_at_long_wavelengths": 1.99, "electronic_permittivity": 3.96, "refractive_index_at_589_nm": 2.03, "refractive_index_at_589_nm_by_polarisation": {"along a": 2.02, "along b": 2.04, "along c": 2.02}, "birefringence_at_long_wavelengths": 0.021, "birefringence_at_589_nm": 0.022, "abbe_number": 39, "onset_of_direct_absorption_at_1_per_μm_eV": 5.35, "onset_above_band_gap_eV": 0.03, "onset_of_direct_absorption_at_10_per_μm_eV": 5.9, "direct_absorption_at_589_nm_per_μm": 0, "efficiency_of_an_ideal_solar_cell_0.5_μm_thick_by_direct_absorption_percent": 0.0}, "structure": {"cell": {"a": 11.98, "b": 10.741, "c": 9.735}, "sites": [["Ba", "4a", 0, 0.2249, 0.0076], ["Ni", "8b", 0.2442, 0.088, 0.1008], ["Sc", "4a", 0, 0.0645, 0.353], ["Sc", "4a", 0, 0.4386, 0.6262], ["Sc", "8b", 0.13, 0.3319, 0.3429], ["Sc", "8b", 0.1322, 0.1632, 0.637], ["Sc", "8b", 0.2365, 0.4125, 0.8744], ["O", "4a", 0, 0.1003, 0.7518], ["O", "4a", 0, 0.2468, 0.4853], ["O", "4a", 0, 0.395, 0.2236], ["O", "8b", 0.1257, 0.4819, 0.4825], ["O", "8b", 0.1283, 0.015, 0.4917], ["O", "8b", 0.1277, 0.3383, 0.7278], ["O", "8b", 0.1294, 0.1583, 0.2456], ["O", "8b", 0.2457, 0.248, 0.4874], ["O", "8b", 0.247, 0.4318, 0.2384]], "relaxed_in": "r²SCAN+U (U = 2.4 eV on Ni)", "starting_structure": "a calculated one from the Materials Project"}, "ground_state": {"method": "r²SCAN+U", "program": "dft", "energy_above_hull_meV_per_atom": 13, "magnetic_order": "antiferromagnetic", "kind_of_order_is_decided_in_this_method": false}, "notes_on_the_results": {"notes": ["Every transition is moved up by 1.23 eV, which makes the least direct gap 5.32 eV, as in HSE06. That is also its band gap.", "The transition across r²SCAN+U's least direct gap, at the zone-boundary point k = (1, 0, 0), is weak: its Kane energy 2|p|²/m is 0.03 eV, as a mean over polarisations (0.09 along a, 0.01 along b and 0.00 along c). The first transition at that point whose mean Kane energy is 1 eV or more lies 1.43 eV higher.", "The polarisations' onsets lie close together: their spread, from where one reaches 1 per μm to where all do, is 0.04 eV.", "Up to 12 eV, the mean ε₂, smoothed by 0.1 eV, has peaks of 5.4 at 7.5 eV and 6.4 at 9.6 eV.", "The remaining notes are on the crystal's structure and ground state.", "The magnetic order is undecided, since the lowest states are too close to rank with confidence.", "The gap depends on the order: in r²SCAN+U and on the same k-points, another state, with a net moment of 2.0 μB per formula unit, has a gap that is 0.12 eV narrower."]}, "run_times": {"this_property": ["HSE06 single point with band energies (52 atoms, 8 k-points, bands at 5 k-points, spin-polarised): 2.2 min on 32 vCPUs (AMD EPYC).", "r²SCAN+U single point with independent-particle optics (52 atoms, 72 k-points, 36-point k-mesh for the optics, 475 bands, k·p interpolation between the k-points, spin-polarised): 6.0 min on 16 vCPUs (Intel Xeon).", "r²SCAN+U single point with independent-particle optics (52 atoms, 72 k-points, 1 k-point for the optics, 194 empty bands, spin-polarised): 10 min on 16 vCPUs (Intel Xeon).", "Together these used 5.4 vCPU-hours."]}}